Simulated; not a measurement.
{"formula": "Cs2ScTe3", "space_group": "Cmcm", "property": "band gap", "method": {"name": "HSE06, without phonons or spin–orbit coupling, but for the values that name the coupling", "program": "dft", "known_error": "In our tests HSE06 closed several narrow gaps, of up to 0.3 eV, and an optical one of 0.75 eV. A zero can also be false where the real crystal has a lower symmetry."}, "notes": ["The calculation keeps the crystal's symmetry, so it could miss a gap that needs orbitals or charges to order, or atoms to pair."], "structure": {"cell": {"a": 14.375, "b": 10.712, "c": 6.677}, "sites": [["Cs", "8g", 0.1445, 0.1625, 0.25], ["Sc", "4c", 0, 0.5996, 0.25], ["Te", "4c", 0, 0.8515, 0.25], ["Te", "8e", 0.3539, 0, 0]], "relaxed_in": "r²SCAN+rVV10", "starting_structure": "a calculated one from the Open Quantum Materials Database"}, "values": {"band_gap_eV": 0.0, "band_gap_with_spin_orbit_eV": 0.0}, "ground_state": {"method": "r²SCAN+rVV10", "program": "dft", "energy_above_hull_meV_per_atom": 44, "band_gap_eV": 0.0, "band_gap_with_spin_orbit_eV": 0.0, "magnetic_order": "none"}, "notes_on_the_results": {"notes": ["When HSE06 is made self-consistent with spin–orbit coupling, there is still no gap."]}, "run_times": {"this_property": ["HSE06 single point with band energies (12 atoms, 36 k-points, bands at 9 k-points): 21 s on 32 vCPUs (AMD EPYC).", "r²SCAN+SOC single point with band energies (12 atoms, 54 k-points, with a search for the band edges over many further k-points): 20 s on 16 vCPUs (AMD EPYC).", "HSE06+SOC single point with band energies (12 atoms, 36 k-points, bands at 4 k-points): 5.3 min on 32 vCPUs (Intel Xeon).", "r²SCAN single point (12 atoms, 24 k-points): 7 s on 4 vCPUs (AMD EPYC).", "r²SCAN single point (12 atoms, 192 k-points): 12 s on 16 vCPUs (Intel Xeon).", "r²SCAN single point with band energies (12 atoms, 90 k-points, bands at 102 k-points): 36 s on 16 vCPUs (Intel Xeon).", "Together these used 3.3 vCPU-hours."]}}